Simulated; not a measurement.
{"formula": "LiPuClF4", "space_group": "C2/m", "property": "band gap", "method": {"name": "HSE06, without phonons or spin–orbit coupling", "program": "dft", "known_error": "We have no test on such magnets, and in our tests on four magnetic dioxides of actinides HSE06 missed the measured gap by 0.3 eV on average."}, "notes": ["Whether the gap is direct is judged in the zone of the magnetic cell, which is twice as large as the crystal's primitive cell and folds its bands.", "Spin–orbit coupling, which is left out, splits a partly filled f shell, and may change this gap markedly.", "The remaining notes are on the crystal's structure and ground state.", "A partly filled 5f shell has several states in r²SCAN, and a calculation can end in one that is up to 0.1 eV per atom above the lowest, with another gap and another ranking of the magnetic orders.", "r²SCAN puts the filled 5f levels of plutonium too high and the empty ones too low, so the real gap may be much wider than r²SCAN's, as it was by 1.5 to 2 eV in our tests of three dioxides.", "r²SCAN can choose the wrong magnetic order, or give one to a crystal that really has none."], "caution": "The crystal's structure or ground state is in some doubt; see the notes after the results.", "values": {"band_gap_eV": 2.85, "gap_type": "direct", "least_direct_gap_eV": 2.85, "band_gap_with_spin_orbit_eV": null}, "structure": {"cell": {"a": 10.179, "b": 7.107, "c": 6.877, "beta": 106.91}, "sites": [["Li", "4i", 0.1336, 0, 0.2799], ["Pu", "4i", 0.2677, 0, 0.8785], ["Cl", "4i", 0.491, 0, 0.228], ["F", "4i", 0.0523, 0, 0.8171], ["F", "4i", 0.2055, 0, 0.5556], ["F", "8j", 0.208, 0.186, 0.1416]], "relaxed_in": "r²SCAN", "starting_structure": "a calculated one from the Alexandria database"}, "ground_state": {"method": "r²SCAN", "program": "dft", "energy_above_hull_meV_per_atom": 9, "band_gap_eV": 1.7, "band_gap_with_spin_orbit_eV": 1.57, "magnetic_order": "antiferromagnetic"}, "notes_on_the_results": {"notes": ["HSE06 with spin–orbit coupling isn't set up here for magnets. The change that the coupling makes in r²SCAN would leave a gap of 2.72 eV, but what it does to this partly filled shell there needn't hold in HSE06.", "The remaining notes are on the crystal's structure and ground state.", "The ground state's moments on plutonium are the spins alone, without the orbital moments that spin–orbit coupling brings. The real moments on plutonium, and their order, may be quite different, or they may vanish."]}, "run_times": {"this_property": ["HSE06 single point with band energies, 2 runs (28 atoms, 18 k-points, bands at 7 k-points, spin-polarised): 10 to 14 min each on 16 vCPUs (Intel Xeon).", "PBEsol+U single point, 2 runs (28 atoms, 6 k-points, spin-polarised): 19 to 46 s each on 4 vCPUs (Intel Xeon).", "PBEsol+U search for the lowest filling of the orbitals (28 atoms, 6 k-points, spin-polarised, light settings): 1.9 min on 4 vCPUs (Intel Xeon).", "Together these used 6.7 vCPU-hours."]}}